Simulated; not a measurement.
{"formula": "Ag5F2", "space_group": "C2/m", "property": "optical response and colour of a metal", "method": {"name": "r²SCAN", "program": "dft", "known_error": "In our tests on 21 metals, its reflectance near 633 nm missed the measured one by 4 percentage points in the median, but by 19 to 28 in copper, TiN and AuAl₂, and in an earlier test by 38 in VN."}, "notes": ["The spectrum is that of independent particles, without local fields or spin–orbit coupling. The free electrons' damping isn't calculated, but taken as 0.1 eV. The transitions between bands are smeared by 0.1 eV, and their lifetimes, which would smooth peaks and dips, are left out.", "A reflectance is a flat surface's at normal incidence, and the colour is that of its mirror reflection in daylight. They and ε are means over polarisations. The film is free-standing and has that mean ε, and the sunlight is AM1.5G. The sphere is far smaller than the wavelength, and a value for a range is a mean over photon energy.", "r²SCAN puts the filled d bands of Ag too high, so any transitions from them begin too low, in a true metal by some tenths of an eV.", "The lowest plasmon is taken as the first energy at which ε₁ rises through zero with an ε₂ under 2, or under 5 if that zero is sharp."], "values": {"unscreened_plasma_energy_of_free_electrons_eV": 4.53, "least_unscreened_plasma_energy_over_polarisations_eV": 2.38, "polarisation_of_plasmon_and_onset": "in the direction in which the crystal conducts best", "lowest_plasmon_eV": null, "interband_onset_eV": 1.73, "reflectance_percent": {"450 nm": 33, "550 nm": 39, "633 nm": 49, "650 nm": 51}, "permittivity_at_633_nm": {"ε1": 2.0, "ε2": 6.5}, "interband_ε2": {"0.5 eV": 1.3, "0.75 eV": 1.3, "1 eV": 12, "1.25 eV": 8.8, "1.5 eV": 4.4, "2 eV": 6.4, "3 eV": 5.2, "5 eV": 3.4}, "colour_CIELAB": {"L*": 70, "a*": 3, "b*": 9, "C*": 10}, "sunlight_absorbed_by_an_opaque_piece_percent": 48, "daylight_through_a_10_nm_film_percent": 50, "width_of_hyperbolic_range_eV": 1.04, "absorption_of_a_small_sphere_in_water_um2_per_um3": {"400 to 700 nm": 36, "700 to 1350 nm": 6.8}, "mean_interband_ε2_from_800_to_2500_nm": 6.2}, "structure": {"cell": {"a": 9.884, "b": 2.94, "c": 8.477, "beta": 117.27}, "sites": [["Ag", "2a", 0, 0, 0], ["Ag", "4i", 0.2078, 0, 0.8454], ["Ag", "4i", 0.4294, 0, 0.6828], ["F", "4i", 0.1576, 0, 0.5594]], "relaxed_in": "r²SCAN", "starting_structure": "a calculated one from the Alexandria database"}, "ground_state": {"method": "r²SCAN", "program": "dft", "energy_above_hull_meV_per_atom": 51, "magnetic_order": "none"}, "notes_on_the_results": {"notes": ["The free electrons' plasma energy is 4.53 eV (6.3 along b, 4.1 along a and 2.4 perpendicular to the ab plane). The plasmon is given for light polarised in the direction in which the crystal conducts best. That polarisation's ε₁ first rises through zero at 2.99 eV, but with an ε₂ of 2.6 that is too damped to count as a plasmon. With such a loss a zero counts only if its width is under a fifth of its energy, and this one's width is 1.45 eV. That polarisation has no plasmon up to 24 eV.", "Up to 8 eV, the mean ε₂ of the transitions between bands has local peaks of 13 at 1.1 eV and 7.6 at 2.3 eV. For light polarised in the direction in which the crystal conducts best, the ε₂ of the transitions between bands first reaches 1 at 1.73 eV.", "At 633 nm, by axis, ε is −3.8 + 7.0i along a, −3.2 + 2.4i along b and 13 + 10i perpendicular to the ab plane. Depending on the polarisation, the reflectance runs from 39 to 59%, a contrast of 20 points.", "Between 0.5 and 5 eV, a small sphere of it in water absorbs with its most prominent peak at 2.72 eV, where its cross-section for each volume is 42 μm² per μm³ and ε is −1.0 + 3.1i for the polarisation that absorbs most. By 5 eV that cross-section has risen further, to 56. The sphere's plasmon needs ε₁ near −3.5 and a small ε₂.", "From 0.97 eV to 2.01 eV the crystal is hyperbolic: ε₁ is negative for one polarisation and positive for another, and in both larger in size than ε₂. The loss matters least at 1.40 eV, where ε is −14 + 1.6i along b and 9.2 + 3.6i nearly perpendicular to the ab plane. Its lower end is set by the positive ε₁, and just beyond it ε is 9.3 + 9.4i nearly perpendicular to the ab plane. Its upper end is set by the negative ε₁, and just beyond it ε is −2.6 + 2.7i along b."]}, "run_times": {"this_property": ["r²SCAN single point with independent-particle optics (7 atoms, 525 k-points, 90 bands, k·p interpolation between the k-points): 84 s on 4 vCPUs (AMD EPYC)."]}}